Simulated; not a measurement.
{"formula": "YMg3", "space_group": "Pm-3m", "property": "optical response and colour of a metal", "method": {"name": "r²SCAN", "program": "dft", "known_error": "In our tests on 21 metals, its reflectance near 633 nm missed the measured one by 4 percentage points in the median, but by 19 to 28 in copper, TiN and AuAl₂, and in an earlier test by 38 in VN."}, "notes": ["The spectrum is that of independent particles, without local fields or spin–orbit coupling. The free electrons' damping isn't calculated, but taken as 0.1 eV. The transitions between bands are smeared by 0.1 eV, and their lifetimes, which would smooth peaks and dips, are left out.", "A reflectance is a flat surface's at normal incidence, and the colour is that of its mirror reflection in daylight. They and ε are means over polarisations. The film is free-standing and has that mean ε, and the sunlight is AM1.5G. The sphere is far smaller than the wavelength, and a value for a range is a mean over photon energy. The dip is the lowest clear local minimum from 390 to 750 nm, and its place is only rough.", "These are the figures of the magnetic order that is given, and can change much with that order. The plasma energy and colour can be far off if the moments are false.", "The lowest plasmon is taken as the first energy at which ε₁ rises through zero with an ε₂ under 2, or under 5 if that zero is sharp. The strongest peak of energy loss can lie far higher. Over 8 eV ε₁ often grazes zero, so the plasmon can be many eV wide, and another zero could have counted. Its energy hasn't been tested against measurement."], "caution": "The crystal's structure or ground state is in some doubt; see the notes after the results.", "values": {"unscreened_plasma_energy_of_free_electrons_eV": 3.48, "lowest_plasmon_eV": 11.29, "interband_onset_eV": null, "reflectance_percent": {"450 nm": 43, "550 nm": 49, "633 nm": 57, "650 nm": 59}, "permittivity_at_633_nm": {"ε1": -5.6, "ε2": 10}, "dip_in_reflectance": {"wavelength_nm": 460, "reflectance_percent": 42}, "interband_ε2": {"0.5 eV": 58, "0.75 eV": 55, "1 eV": 33, "1.25 eV": 27, "1.5 eV": 18, "2 eV": 10, "3 eV": 12, "5 eV": 4.2}, "plasmonic_quality_−ε1/ε2_at_633_nm": 0.53, "colour_CIELAB": {"L*": 76, "a*": 6, "b*": 7, "C*": 9}, "sunlight_absorbed_by_an_opaque_piece_percent": 38, "daylight_through_a_10_nm_film_percent": 41, "absorption_of_a_small_sphere_in_water_um2_per_um3": {"400 to 700 nm": 24, "700 to 1350 nm": 5.6}, "mean_interband_ε2_from_800_to_2500_nm": 38}, "structure": {"cell": {"a": 4.666}, "sites": [["Y", "1a", 0, 0, 0], ["Mg", "3c", 0, 0.5, 0.5]], "relaxed_in": "r²SCAN", "starting_structure": "a calculated one from the Alexandria database"}, "ground_state": {"method": "r²SCAN", "program": "dft", "energy_above_hull_meV_per_atom": 27, "magnetic_order": "antiferromagnetic"}, "notes_on_the_results": {"notes": ["The mean ε₁ first rises through zero at 2.71 eV, but with an ε₂ of 9.9 that is too damped to count as a plasmon. The lowest zero that is sharp, or has little loss, is the plasmon at 11.29 eV.", "Up to 8 eV, the mean ε₂ of the transitions between bands has a local peak of 12 at 3.0 eV. It is already over 1 at 0.3 eV, the lowest energy that is looked at, so no onset is given. A clear window, in which it stays under 1 just above the plasmon, is looked for only where the plasmon lies under 5 eV.", "The absorption of a small sphere of it in water has no strong, clear peak between 0.5 and 5 eV, but rises to 129 μm² per μm³ by 5 eV. The sphere's plasmon needs ε₁ near −3.5 and a small ε₂.", "The remaining notes are on the crystal's structure and ground state.", "The crystal lies 27 meV per atom above another structure of this formula, one from the Materials Project in space group Fm-3m.", "Only some starts reach its moments, and DFT often gives such a metal moments that the real one lacks, so this one's may not be real."]}, "run_times": {"this_property": ["r²SCAN single point with independent-particle optics (8 atoms, 10×10×10 k-mesh, 109 bands, k·p interpolation between the k-points, spin-polarised): 2.4 min on 4 vCPUs (AMD EPYC)."]}}